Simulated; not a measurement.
{"formula": "LiCoP2O7", "space_group": "P2_1", "property": "band gap", "method": {"name": "HSE06, without phonons or spin–orbit coupling", "program": "dft", "known_error": "In our tests on 44 magnetic insulators of 3d metals, HSE06 missed the measured gap, mostly an edge of absorption, by 0.7 eV on average, and was usually too wide."}, "notes": ["Excitations within a partly filled d shell can absorb light far below this gap.", "Coordinates of k are in the reciprocal axes of the conventional cell.", "The remaining notes are on the crystal's structure and ground state.", "r²SCAN+U can choose the wrong magnetic order, or give one to a crystal that really has none."], "values": {"band_gap_eV": 2.9, "gap_type": "direct", "valence_top_at": "zone-boundary point k = (0, 0, 0.5)", "conduction_bottom_at": "zone-boundary point k = (0, 0, 0.5)", "least_direct_gap_eV": 2.9, "sizes_of_the_largest_moments_within_atomic_spheres_μB": {"Co": 3.13, "O": 0.13}}, "structure": {"cell": {"a": 4.814, "b": 8.01, "c": 6.943, "beta": 108.35}, "sites": [["Li", "2a", 0.1655, 0, 0.1695], ["Co", "2a", 0.2145, 0.6367, 0.23], ["P", "2a", 0.212, 0.9254, 0.585], ["P", "2a", 0.4053, 0.3175, 0.0221], ["O", "2a", 0.0569, 0.4663, 0.3528], ["O", "2a", 0.1266, 0.8359, 0.3826], ["O", "2a", 0.1922, 0.1728, 0.9812], ["O", "2a", 0.2523, 0.4855, 0.0068], ["O", "2a", 0.3873, 0.8163, 0.1045], ["O", "2a", 0.3997, 0.7912, 0.7456], ["O", "2a", 0.3941, 0.0795, 0.5838]], "relaxed_in": "r²SCAN+U (U = 2.3 eV on Co)", "starting_structure": "a calculated one from the Alexandria database"}, "ground_state": {"method": "r²SCAN+U", "program": "dft", "energy_above_hull_meV_per_atom": 6, "band_gap_eV": 1.6, "magnetic_order": "antiferromagnetic", "kind_of_order_is_decided_in_this_method": false}, "notes_on_the_results": {"notes": ["The valence bands are as high at the zone-boundary point k = (0, 0.5, 0.5), to within 0.01 eV."]}, "run_times": {"this_property": ["HSE06 single point with band energies (22 atoms, 45 k-points, bands at 11 k-points, spin-polarised): 85 s on 16 vCPUs (AMD EPYC)."]}}